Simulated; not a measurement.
{"formula": "Tl2Pb2TeO6", "space_group": "C2/m", "property": "refractive index and optical absorption", "method": {"name": "r²SCAN by independent particles, moved to HSE06's gap, without excitons, local fields, phonons or spin–orbit coupling", "program": "dft", "known_error": "In our tests on 54 crystals with direct gaps over 1.2 eV, it missed the refractive index measured below the gap by 3% on average, while Abbe numbers were about a quarter too high, and absorption near the edge was often only half the measured."}, "notes": ["If p, d or f levels of Tl, Pb and Te form a band edge, spin–orbit coupling mixes them, which can brighten a weak or forbidden transition, though not one that parity forbids, and can shrink the spread between polarisations.", "The onsets share the error of HSE06's gap. In our tests on 56 compounds of Tl, Pb or Bi, HSE06 without spin–orbit coupling missed the measured gap by 0.5 eV on average, and was usually too wide.", "The remaining notes are on the crystal's structure and ground state.", "The gap in r²SCAN is typically 20 to 30% too narrow, by our tests.", "With spin–orbit coupling a gap in r²SCAN is usually too narrow, so it needn't be nearer the real one than the gap without."], "caution": "Some of these results are doubtful; see the notes after them.", "values": {"refractive_index_at_long_wavelengths": 2.28, "electronic_permittivity": 5.21, "refractive_index_at_589_nm": 2.43, "refractive_index_at_589_nm_by_polarisation": {"at 50° from c": 2.37, "along b": 2.45, "at 37° from a": 2.45}, "birefringence_at_long_wavelengths": 0.076, "birefringence_at_589_nm": 0.081, "abbe_number": null, "onset_of_direct_absorption_at_1_per_μm_eV": 3.15, "onset_above_band_gap_eV": 0.55, "onset_of_direct_absorption_at_10_per_μm_eV": 3.36, "direct_absorption_at_589_nm_per_μm": 0, "efficiency_of_an_ideal_solar_cell_0.5_μm_thick_by_direct_absorption_percent": 3.1}, "structure": {"cell": {"a": 6.719, "b": 10.095, "c": 6.424, "beta": 103.22}, "sites": [["Tl", "4g", 0, 0.1779, 0], ["Pb", "4h", 0, 0.334, 0.5], ["Te", "2c", 0, 0, 0.5], ["O", "4i", 0.1482, 0, 0.2729], ["O", "8j", 0.1768, 0.1409, 0.6476]], "relaxed_in": "r²SCAN", "starting_structure": "a calculated one from the Alexandria database"}, "ground_state": {"method": "r²SCAN", "program": "dft", "energy_above_hull_meV_per_atom": 76, "magnetic_order": "none"}, "notes_on_the_results": {"notes": ["Every transition is moved up by 0.53 eV, which makes the least direct gap 2.60 eV, as in HSE06. That is also its band gap.", "The transition across r²SCAN's least direct gap, at Γ, is forbidden or nearly so: its Kane energy 2|p|²/m is under 0.01 eV. The first transition at that point whose mean Kane energy is 1 eV or more lies 0.92 eV higher.", "Direct absorption that is under 1 per μm, but can still matter in a thick piece, begins at the least direct gap of 2.60 eV.", "Some polarisation reaches 1 per μm at 3.13 eV, and at 3.29 eV all of them do, a spread of 0.16 eV. The first polarisation lies at 30° from a and the last at 28° from c, 75° apart.", "Up to 10 eV, the mean ε₂, smoothed by 0.1 eV, has peaks of 6.7 at 4.3 eV and 4.6 at 7.7 eV.", "The mean index rises by 0.1336 from 656 to 486 nm, for an Abbe number of 10.7, which doesn't count, since the crystal absorbs at or near those wavelengths.", "Sunlight (AM1.5G) offers 5.1 mA/cm² above the band gap of 2.60 eV, of which a film 500 nm thick on a mirror, with no reflection at its front, absorbs 1.5. With only the radiative loss of a perfect absorber with that gap, a film's efficiency would be 3.1%.", "Spin–orbit coupling, which is left out, narrows the least direct gap by 0.17 eV, and may move the onsets by as much."]}, "run_times": {"this_property": ["HSE06 single point with band energies (11 atoms, 45 k-points, bands at 5 k-points): 28 s on 16 vCPUs (Intel Xeon).", "r²SCAN single point with independent-particle optics (11 atoms, 84 k-points, 95 bands, k·p interpolation between the k-points): 41 s on 4 vCPUs (Intel Xeon).", "r²SCAN single point with independent-particle optics (11 atoms, 84 k-points, 1 k-point for the optics, 18 empty bands): 13 s on 4 vCPUs (Intel Xeon).", "Together these used 11 vCPU-minutes."]}}